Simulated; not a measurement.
{"formula": "AuGe2Te2", "space_group": "C2/c", "property": "Bader charges", "method": {"name": "r²SCAN+rVV10, with Bader's analysis of the density", "program": "our DFT code", "known_error": "In our tests on over 100 crystals, our DFT code's and VASP's mean charges of an element differed by 0.01 e in the median, and by about 0.3 e at most, in perchlorates, where our DFT code's match a calculation with all the electrons."}, "notes": ["A Bader charge is not an oxidation state: in a salt it's usually smaller, and in an alloy it also counts how the atoms share the space.", "Our own script averages the atoms' charges, and gives any maximum of the density on a bond between two like atoms of a non-metal or metalloid to those atoms.", "Electrons between the atoms, as in an electride, count as an atom's unless the density has a maximum there.", "The values leave out spin–orbit coupling."], "structure": {"cell": {"a": 11.929, "b": 5.95, "c": 7.762, "beta": 111.28}, "sites": [["Au", "4e", 0, 0.1795, 0.25], ["Ge", "8f", 0.1096, 0.105, 0.6127], ["Te", "8f", 0.1653, 0.4613, 0.8438]], "relaxed_in": "r²SCAN+rVV10", "starting_structure": "a calculated one from the Alexandria database"}, "values": {"mean_charges_e": {"Au": -0.51, "Ge": 0.43, "Te": -0.18}, "mean_basin_volumes_Å3": {"Au": 24.4, "Ge": 19.3, "Te": 32.7}}, "ground_state": {"method": "r²SCAN+rVV10", "program": "our DFT code", "energy_above_hull_meV_per_atom": 111, "magnetic_order": "none"}, "run_times": {"this_property": ["Our DFT code, r²SCAN+rVV10 single point with Bader charges (10 atoms, 400 k-points): 19 s on 16 vCPUs (AMD EPYC)."]}}